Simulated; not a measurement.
{"formula": "SrAu4In2Al", "space_group": "R-3m", "property": "Mössbauer parameters", "of": {"nucleus": "197Au"}, "method": {"name": "r²SCAN", "program": "dft", "known_error": "Those of linear gold(I) were 11 to 38% too small, and those of square-planar gold(III) up to 1.9 mm/s off, most of all where the measured one is near zero."}, "notes": ["Spin–orbit coupling is left out, which can move the gradients at and beside Au and In. In our tests it moved some heavy elements' by next to nothing, and Bi's in Bi₂Se₃ by over half.", "The line was fitted to shifts from −1.47 to +2.45 mm/s, so one outside that range may be further off."], "structure": {"cell": {"a": 4.628, "c": 28.523}, "sites": [["Sr", "3a", 0, 0, 0], ["Au", "6c", 0, 0, 0.1452], ["Au", "6c", 0, 0, 0.4044], ["In", "6c", 0, 0, 0.2475], ["Al", "3b", 0, 0, 0.5]], "relaxed_in": "r²SCAN", "starting_structure": "a calculated one from the Alexandria database"}, "values": {"sites": {"Au1": {"isomer_shift_mm_per_s": null, "quadrupole_splitting_mm_per_s": 0.69, "Vzz_1e21_V_per_m2": 6.52, "asymmetry": 0, "Vzz_axis": "along c (towards a neighbouring In)"}, "Au2": {"isomer_shift_mm_per_s": null, "quadrupole_splitting_mm_per_s": 1.29, "Vzz_1e21_V_per_m2": 12.1, "asymmetry": 0, "Vzz_axis": "along c (towards a neighbouring Al)"}}}, "ground_state": {"method": "r²SCAN", "program": "dft", "energy_above_hull_meV_per_atom": 97, "magnetic_order": "none"}, "notes_on_the_results": {"notes": ["The parameters are for atoms at rest. Velocities are for the γ ray of 77.3 keV. The splitting has the sign of eQVzz, for the ground level's tabulated quadrupole moment Q of +547 mb (Stone, IAEA, INDC(NDS)-0833, 2021). A site's number counts its element's sites in the structure's order.", "At Au1 the isomer shift comes out as +2.13 mm/s.", "At Au2 the isomer shift comes out as +5.59 mm/s.", "By Löwdin's projections in the DFT code, Au1's d orbitals hold 9.65 electrons, and dxy + dx²−y² − (dxz + dyz)/2 − dz² is −0.04, with z along the axis of Vzz; Au2's d orbitals hold 9.66 electrons, and dxy + dx²−y² − (dxz + dyz)/2 − dz² is 0.00, with z along the axis of Vzz. These counts move charge from anions to cations, so they compare only between sites with like neighbours, and to about 0.03 electron. A positive imbalance makes Vzz more positive, but uneven p orbitals, which aren't counted, often outweigh it.", "The isomer shift is against a source in Pt, from the density at the nucleus by a straight line that is fitted to the measured shifts of 12 sites. It misses those by nearly a fifth of their range, so the shift isn't given as a value."]}, "run_times": {"this_property": ["r²SCAN single point with electric field gradients (8 atoms, 2,700 k-points): 2.1 min on 4 vCPUs (Intel Xeon).", "r²SCAN single point with electric field gradients on a coarser k-mesh as a check (8 atoms, 1,323 k-points): 26 s on 4 vCPUs (Intel Xeon).", "r²SCAN single point (8 atoms, 578 k-points): 23 s on 4 vCPUs (AMD EPYC).", "Together these used 12 vCPU-minutes."]}}